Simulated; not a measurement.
{"formula": "Mo3Al", "space_group": "Pm-3n", "property": "optical response and colour of a metal", "method": {"name": "r²SCAN", "program": "dft", "known_error": "In our tests on 21 metals, its reflectance near 633 nm missed the measured one by 4 percentage points in the median, but by 19 to 28 in copper, TiN and AuAl₂, and in an earlier test by 38 in VN."}, "notes": ["The spectrum is that of independent particles, without local fields or spin–orbit coupling. The free electrons' damping isn't calculated, but taken as 0.1 eV. The transitions between bands are smeared by 0.1 eV, and their lifetimes, which would smooth peaks and dips, are left out.", "A reflectance is a flat surface's at normal incidence, and the colour is that of its mirror reflection in daylight. They and ε are means over polarisations. The film is free-standing and has that mean ε, and the sunlight is AM1.5G. The sphere is far smaller than the wavelength, and a value for a range is a mean over photon energy.", "The lowest plasmon is taken as the first energy at which ε₁ rises through zero with an ε₂ under 2, or under 5 if that zero is sharp. The strongest peak of energy loss can lie far higher. Over 8 eV ε₁ often grazes zero, so the plasmon can be many eV wide, and another zero could have counted. Its energy hasn't been tested against measurement."], "values": {"unscreened_plasma_energy_of_free_electrons_eV": 4.22, "lowest_plasmon_eV": 22.15, "interband_onset_eV": null, "reflectance_percent": {"450 nm": 56, "550 nm": 60, "633 nm": 59, "650 nm": 59}, "permittivity_at_633_nm": {"ε1": 4.5, "ε2": 31}, "interband_ε2": {"0.5 eV": 44, "0.75 eV": 71, "1 eV": 61, "1.25 eV": 50, "1.5 eV": 36, "2 eV": 31, "3 eV": 25, "5 eV": 13}, "colour_CIELAB": {"L*": 81, "a*": -1, "b*": 3, "C*": 3}, "sunlight_absorbed_by_an_opaque_piece_percent": 38, "daylight_through_a_10_nm_film_percent": 14, "absorption_of_a_small_sphere_in_water_um2_per_um3": {"400 to 700 nm": 9.2, "700 to 1350 nm": 3.4}, "mean_interband_ε2_from_800_to_2500_nm": 55}, "structure": {"cell": {"a": 4.946}, "sites": [["Mo", "6c", 0.25, 0, 0.5], ["Al", "2a", 0, 0, 0]], "relaxed_in": "r²SCAN", "starting_structure": "a calculated one from the Materials Project"}, "ground_state": {"method": "r²SCAN", "program": "dft", "energy_above_hull_meV_per_atom": 0, "magnetic_order": "none"}, "notes_on_the_results": {"notes": ["The mean ε₁ first rises through zero at 0.51 eV, but with an ε₂ of 57 that is too damped to count as a plasmon. The lowest zero that is sharp, or has little loss, is the plasmon at 22.15 eV.", "Up to 8 eV, the mean ε₂ of the transitions between bands has local peaks of 74 at 0.8 eV and 27 at 3.9 eV. It is already over 1 at 0.3 eV, the lowest energy that is looked at, so no onset is given. A clear window, in which it stays under 1 just above the plasmon, is looked for only where the plasmon lies under 5 eV.", "Between 0.5 and 5 eV, a small sphere of it in water absorbs with its most prominent peak at 3.48 eV, where its cross-section for each volume is 18 μm² per μm³ and ε is 0.74 + 20i. By 5 eV that cross-section has risen further, to 33. The sphere's plasmon needs ε₁ near −3.5 and a small ε₂."]}, "run_times": {"this_property": ["r²SCAN single point with independent-particle optics (8 atoms, 500 k-points, 68 empty bands): 79 s on 4 vCPUs (AMD EPYC)."]}}